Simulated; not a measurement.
{"material": "Ga on 4H-SiC(000-1)", "family": "contacts to silicon carbide", "design": {"semiconductor": "4H-SiC", "face": "(000-1)", "contact": "Ga"}, "name": "Ga on 4H-SiC(000-1)", "semiconductor": "4H-SiC", "semiconductor_face": "(000-1)", "contact": "Ga", "contact_structure": "α-gallium", "contact_space_group": "Cmce", "spin": "none, so any magnetic order is left out", "terminating_element": null, "segregated_element": null, "method": "Periodic cells of alternating semiconductor and contact, each with two interfaces and its own orientation of the contact, which takes the strain. The learned potential PET-MAD chose each cell's endings and arrangement. Our DFT code then relaxed all but the semiconductor's middle in r²SCAN (PAW, 480 eV). A barrier joins r²SCAN's Fermi level to the bulk's HSE06 band edges through the electrostatic potential in that middle, with spin–orbit coupling in the valence edge. It is the named face's, and the interface energy is the mean of that face's and the opposite one's. The interface energy is against the bulk semiconductor and the strained contact, whose strain energy is the learned potential's, at the chemical potentials given, and against the pure element for any added atoms. A relaxation has settled once its forces are under 0.12 eV/Å and the next step promises under 0.03 eV, or once they are under 0.35 eV/Å and two steps have gained under 0.03 eV.", "check_against_measurements": {"summary": "This method failed its comparison with measurements on such contacts. Against 8 published barriers of cleanly laid or reacted contacts on bare 6H-SiC, it was 0.39 eV off (root mean square), and 0.18 eV too high on average. Seven more, on oxygen-covered 3C-SiC, were 0.71 eV too low. Over all 15, the difference between two contacts was 0.51 eV off, which is worse than the 0.41 eV of predicting none, and had the right sign in only 12 of 23 pairs that differ by 0.2 eV or more. Most compounds, and interface energies, are unchecked. The calculated gaps are 0.11 to 0.14 eV under the measured ones in Hara's thesis (Kyoto University). So these values are this method's, and aren't known to be a real contact's.", "properties": {}}, "notes": ["on this polar face the barrier is rough, as the potential's slope in the semiconductor's middle is followed in a straight line to the face", "every interface is clean and at 0 K; the search lets the outer 3 to 4 Å of each crystal mix, which for a reactive metal can take up most or all of the contact, as that may be only 11 Å thick", "the search is short and can miss the lowest arrangement, and the barriers have no image lowering or band bending", "the k-mesh is shifted to leave out the zone's centre, so states at a band's very edge aren't sampled; a negative barrier means that the Fermi level lies in the band, and its size is rough", "VASP supplied the band edges' small steps from the k-mesh to the true extrema, and the spin–orbit shift", "the search could add or remove outer atoms, so the element that meets the contact needn't be the one that usually ends this face"], "electron_barrier_eV": 2.28, "hole_barrier_eV": 0.86, "hse06_band_gap_eV": 3.14, "interface_energy_J_per_m2": 1.42, "values_are": "means over the cells", "cells_without_a_result": 0, "barrier_standard_error_eV": 0.16, "barrier_standard_error_is": "from the 0.27 eV by which such a contact's cells usually scatter", "chemical_potentials_against_the_elements_eV": {"Si": -0.36, "C": -0.36, "Ga": 0.0}, "cells": [{"contact_face": "(130)", "contact_strains_percent": [3.7, 2.0], "area_angstrom2": 73.7, "formula": "C81Ga52Si81", "electron_barrier_eV": 2.35, "hole_barrier_eV": 0.79, "interface_energy_J_per_m2": 1.4, "rough_electron_barrier_at_the_opposite_face_eV": 1.5, "k_mesh": [4, 4, 1], "largest_force_eV_per_angstrom": 0.088, "relaxation_settled": true, "thickest_mixed_layer_angstrom": 0.0, "contact_atoms": 52, "contact_atoms_over_3.6_angstrom_from_the_semiconductors": 34, "structure_from_the_learned_potential": {"lattice_angstrom": [[9.227, 0.0, 0.0], [4.614, 7.991, 0.0], [1.51, -1.945, 36.599]], "species": ["Ga", "Ga", "Ga", "Ga", "Ga", "Ga", "Ga", "Ga", "Ga", "Ga", "Ga", "Ga", "Ga", "Ga", "Si", "Si", "Si", "Si", "Si", "Si", "Si", "Si", "Si", "C", "C", "C", "C", "C", "C", "C", "C", "C", "Si", "Si", "Si", "Si", "Si", "Si", "Si", "Si", "Si", "C", "C", "C", "C", "C", "C", "C", "C", "C", "Si", "Si", "Si", "Si", "Si", "Si", "Si", "Si", "Si", "C", "C", "C", "C", "C", "C", "C", "C", "C", "Si", "Si", "Si", "Si", "Si", "Si", "Si", "Si", "Si", "C", "C", "C", "C", "C", "C", "C", "C", "C", "Si", "Si", "Si", "Si", "Si", "Si", "Si", "Si", "Si", "C", "C", "C", "C", "C", "C", "C", "C", "C", "Si", "Si", "Si", "Si", "Si", "Si", "Si", "Si", "Si", "C", "C", "C", "C", "C", "C", "C", "C", "C", "Si", "Si", "Si", "Si", "Si", "Si", "Si", "Si", "Si", "C", "C", "C", "C", "C", "C", "C", "C", "C", "Si", "Si", "Si", "Si", "Si", "Si", "Si", "Si", "Si", "C", "C", "C", "C", "C", "C", "C", "C", "C", "Si", "Si", "Si", "Si", "Si", "Si", "Si", "Si", "Si", "C", "C", "C", "C", "C", "C", "C", "C", "C", "Ga", "Ga", "Ga", "Ga", "Ga", "Ga", "Ga", "Ga", "Ga", "Ga", "Ga", "Ga", "Ga", "Ga", "Ga", "Ga", "Ga", "Ga", "Ga", "Ga", "Ga", "Ga", "Ga", "Ga", "Ga", "Ga", "Ga", "Ga", "Ga", "Ga", "Ga", "Ga", "Ga", "Ga", "Ga", "Ga", "Ga", "Ga"], "cartesian_positions_angstrom": [[6.22, 0.099, -15.433], [3.903, 4.264, -14.762], [9.171, 3.76, -14.609], [7.844, 6.137, -14.518], [3.071, 1.832, -14.49], [13.701, 7.915, -12.865], [5.792, 5.518, -12.873], [4.983, 2.367, -12.87], [10.444, 2.403, -12.83], [10.95, 7.918, -12.89], [9.722, 5.529, -12.818], [7.258, 7.92, -12.784], [12.334, 5.594, -12.762], [7.687, 2.316, -12.861], [4.629, 2.662, -10.421], [9.246, 5.343, -10.406], [3.057, -0.002, -10.376], [10.754, 2.66, -10.396], [3.083, 5.34, -10.364], [-0.006, 0.003, -10.368], [10.765, 7.99, -10.388], [6.139, 5.327, -10.406], [7.699, 2.674, -10.393], [3.082, 3.544, -9.796], [4.605, 0.883, -9.78], [7.688, 6.206, -9.785], [6.155, 3.555, -9.778], [9.228, 3.564, -9.773], [10.773, 6.225, -9.742], [4.62, 6.222, -9.743], [1.528, 0.891, -9.743], [7.685, 0.897, -9.761], [3.078, 3.55, -7.886], [6.151, 3.554, -7.88], [7.689, 6.215, -7.88], [9.229, 3.557, -7.877], [4.612, 0.888, -7.877], [1.535, 0.892, -7.858], [4.617, 6.222, -7.859], [10.769, 6.223, -7.862], [7.689, 0.892, -7.866], [9.224, 7.105, -7.256], [3.077, 1.78, -7.256], [7.688, 4.44, -7.26], [6.156, 7.105, -7.248], [6.147, 1.778, -7.258], [10.769, 4.44, -7.26], [4.612, 4.439, -7.259], [9.224, 1.783, -7.251], [12.305, 7.11, -7.244], [6.15, 1.779, -5.354], [7.69, 4.441, -5.357], [9.226, 7.105, -5.354], [9.226, 1.78, -5.352], [10.767, 4.441, -5.356], [12.304, 7.106, -5.349], [3.077, 1.779, -5.354], [4.613, 4.439, -5.356], [6.154, 7.104, -5.351], [7.688, 0.891, -4.723], [9.228, 3.555, -4.725], [10.764, 6.217, -4.725], [1.537, 0.89, -4.725], [3.075, 3.553, -4.724], [4.614, 6.216, -4.724], [4.613, 0.888, -4.725], [6.151, 3.554, -4.726], [7.69, 6.215, -4.723], [7.69, 0.888, -2.832], [9.227, 3.552, -2.832], [10.765, 6.215, -2.832], [1.538, 0.888, -2.832], [3.076, 3.552, -2.832], [4.614, 6.215, -2.832], [4.614, 0.888, -2.832], [6.152, 3.552, -2.832], [7.69, 6.215, -2.832], [0.0, 0.0, -2.209], [1.538, 2.664, -2.209], [3.076, 5.327, -2.209], [3.076, 0.0, -2.209], [4.614, 2.664, -2.209], [6.152, 5.327, -2.209], [6.152, 0.0, -2.209], [7.69, 2.664, -2.209], [9.227, 5.327, -2.209], [0.0, 0.0, -0.315], [1.538, 2.664, -0.315], [3.076, 5.327, -0.315], [3.076, 0.0, -0.315], [4.614, 2.664, -0.315], [6.152, 5.327, -0.315], [6.152, 0.0, -0.315], [7.69, 2.664, -0.315], [9.227, 5.327, -0.315], [7.69, 0.888, 0.315], [9.227, 3.552, 0.315], [10.765, 6.215, 0.315], [1.538, 0.888, 0.315], [3.076, 3.552, 0.315], [4.614, 6.215, 0.315], [4.614, 0.888, 0.315], [6.152, 3.552, 0.315], [7.69, 6.215, 0.315], [7.69, 0.888, 2.203], [9.227, 3.552, 2.203], [10.765, 6.215, 2.203], [1.538, 0.888, 2.203], [3.076, 3.552, 2.203], [4.614, 6.215, 2.203], [4.614, 0.888, 2.203], [6.152, 3.552, 2.203], [7.69, 6.215, 2.203], [6.152, 1.776, 2.826], [7.69, 4.44, 2.826], [9.227, 7.103, 2.826], [9.227, 1.776, 2.826], [10.765, 4.44, 2.826], [12.303, 7.103, 2.826], [3.076, 1.776, 2.826], [4.614, 4.44, 2.826], [6.152, 7.103, 2.826], [6.154, 1.775, 4.726], [7.69, 4.44, 4.723], [9.228, 7.101, 4.724], [9.226, 1.774, 4.726], [10.765, 4.44, 4.724], [12.303, 7.103, 4.729], [3.074, 1.776, 4.726], [4.614, 4.44, 4.727], [6.15, 7.102, 4.727], [7.691, 0.886, 5.36], [9.227, 3.552, 5.349], [10.764, 6.213, 5.356], [1.534, 0.885, 5.356], [3.074, 3.553, 5.351], [4.613, 6.216, 5.359], [4.613, 0.886, 5.345], [6.154, 3.552, 5.35], [7.69, 6.214, 5.352], [4.612, 0.883, 7.238], [9.226, 3.55, 7.244], [7.69, 6.211, 7.249], [6.156, 3.551, 7.247], [3.074, 3.555, 7.247], [10.764, 6.211, 7.255], [1.532, 0.879, 7.255], [7.694, 0.883, 7.261], [4.612, 6.216, 7.262], [4.613, 2.659, 7.838], [3.076, -0.004, 7.859], [6.148, -0.003, 7.858], [10.761, 2.659, 7.854], [9.224, 5.32, 7.877], [6.153, 5.328, 7.866], [7.696, 2.663, 7.866], [12.302, 5.33, 7.878], [4.612, 7.984, 7.9], [4.612, 2.664, 9.734], [3.074, -0.006, 9.766], [6.147, -0.003, 9.762], [1.541, 2.656, 9.752], [9.223, 5.325, 9.794], [6.162, 5.323, 9.777], [7.691, 2.662, 9.777], [12.296, 5.326, 9.802], [4.611, 7.983, 9.839], [4.613, 0.888, 10.346], [3.073, 3.546, 10.321], [6.149, 3.548, 10.323], [7.683, 6.22, 10.388], [10.755, 6.218, 10.376], [1.54, 0.883, 10.369], [9.236, 3.542, 10.393], [7.676, 0.89, 10.367], [4.627, 6.192, 10.403], [10.459, 6.409, 12.379], [4.568, 1.076, 12.401], [7.878, 6.425, 12.426], [1.86, 1.121, 12.359], [3.203, 3.388, 12.352], [5.963, 3.356, 12.336], [9.547, 3.423, 12.392], [7.344, 1.077, 12.345], [4.784, 5.883, 12.396], [12.41, 6.987, 13.886], [9.091, 1.428, 14.216], [6.577, 4.993, 14.196], [11.543, 4.537, 14.48], [8.904, 4.158, 14.755], [6.588, 7.878, 14.712], [4.569, 0.374, 14.878], [4.834, 4.338, 15.9], [7.132, 0.221, 15.946], [2.964, 2.335, 15.896], [9.882, 6.185, 16.081], [8.274, 2.528, 16.676], [5.933, 6.547, 16.853], [5.513, 2.035, 16.963], [12.37, 5.894, 17.112], [1.378, 2.291, 17.94], [8.362, 6.212, 18.098], [8.846, 0.241, 18.069], [6.554, 4.185, 18.229], [4.76, 0.604, 18.953], [11.575, 4.532, 19.085], [6.609, 7.868, 19.302], [8.871, 3.8, 19.476], [7.179, 0.354, 19.924], [4.819, 4.158, 20.119], [9.832, 6.216, 20.324], [3.057, 2.137, 20.124], [5.695, 6.435, 21.238], [8.04, 1.88, 21.788]]}, "structure_relaxed_in_r2scan": {"lattice_angstrom": [[9.227, 0.0, 0.0], [4.614, 7.991, 0.0], [1.559, -2.116, 36.504]], "species": ["Ga", "Ga", "Ga", "Ga", "Ga", "Ga", "Ga", "Ga", "Ga", "Ga", "Ga", "Ga", "Ga", "Ga", "Si", "Si", "Si", "Si", "Si", "Si", "Si", "Si", "Si", "C", "C", "C", "C", "C", "C", "C", "C", "C", "Si", "Si", "Si", "Si", "Si", "Si", "Si", "Si", "Si", "C", "C", "C", "C", "C", "C", "C", "C", "C", "Si", "Si", "Si", "Si", "Si", "Si", "Si", "Si", "Si", "C", "C", "C", "C", "C", "C", "C", "C", "C", "Si", "Si", "Si", "Si", "Si", "Si", "Si", "Si", "Si", "C", "C", "C", "C", "C", "C", "C", "C", "C", "Si", "Si", "Si", "Si", "Si", "Si", "Si", "Si", "Si", "C", "C", "C", "C", "C", "C", "C", "C", "C", "Si", "Si", "Si", "Si", "Si", "Si", "Si", "Si", "Si", "C", "C", "C", "C", "C", "C", "C", "C", "C", "Si", "Si", "Si", "Si", "Si", "Si", "Si", "Si", "Si", "C", "C", "C", "C", "C", "C", "C", "C", "C", "Si", "Si", "Si", "Si", "Si", "Si", "Si", "Si", "Si", "C", "C", "C", "C", "C", "C", "C", "C", "C", "Si", "Si", "Si", "Si", "Si", "Si", "Si", "Si", "Si", "C", "C", "C", "C", "C", "C", "C", "C", "C", "Ga", "Ga", "Ga", "Ga", "Ga", "Ga", "Ga", "Ga", "Ga", "Ga", "Ga", "Ga", "Ga", "Ga", "Ga", "Ga", "Ga", "Ga", "Ga", "Ga", "Ga", "Ga", "Ga", "Ga", "Ga", "Ga", "Ga", "Ga", "Ga", "Ga", "Ga", "Ga", "Ga", "Ga", "Ga", "Ga", "Ga", "Ga"], "cartesian_positions_angstrom": [[6.509, 0.22, -15.374], [3.623, 4.099, -14.807], [8.926, 3.894, -14.626], [7.437, 6.117, -14.6], [2.837, 1.6, -14.467], [13.532, 7.836, -12.834], [5.643, 5.577, -12.828], [4.832, 2.336, -12.829], [10.674, 3.037, -12.871], [10.81, 7.88, -12.853], [9.48, 5.546, -12.784], [8.096, 7.854, -12.79], [12.164, 5.555, -12.811], [7.65, 2.248, -12.839], [4.622, 2.649, -10.403], [9.227, 5.334, -10.388], [3.093, -0.008, -10.4], [10.768, 2.68, -10.414], [3.08, 5.333, -10.383], [-0.005, 0.002, -10.398], [10.777, 7.99, -10.367], [6.131, 5.334, -10.403], [7.701, 2.653, -10.394], [3.084, 3.548, -9.784], [4.622, 0.882, -9.747], [7.679, 6.21, -9.77], [6.156, 3.552, -9.788], [9.23, 3.554, -9.772], [10.768, 6.214, -9.743], [4.611, 6.223, -9.741], [1.545, 0.894, -9.808], [7.696, 0.89, -9.746], [3.078, 3.548, -7.878], [6.152, 3.552, -7.881], [7.684, 6.212, -7.876], [9.228, 3.554, -7.874], [4.618, 0.884, -7.863], [1.541, 0.891, -7.891], [4.613, 6.221, -7.862], [10.766, 6.218, -7.859], [7.693, 0.888, -7.86], [9.223, 7.099, -7.247], [3.076, 1.774, -7.256], [7.687, 4.438, -7.253], [6.154, 7.109, -7.254], [6.154, 1.779, -7.247], [10.769, 4.438, -7.256], [4.614, 4.44, -7.256], [9.234, 1.778, -7.254], [12.303, 7.104, -7.24], [6.154, 1.778, -5.349], [7.69, 4.44, -5.353], [9.226, 7.102, -5.351], [9.232, 1.777, -5.352], [10.768, 4.439, -5.356], [12.306, 7.105, -5.348], [3.076, 1.776, -5.355], [4.615, 4.439, -5.355], [6.154, 7.107, -5.354], [7.692, 0.89, -4.724], [9.229, 3.553, -4.726], [10.767, 6.216, -4.724], [1.539, 0.889, -4.725], [3.077, 3.551, -4.725], [4.616, 6.215, -4.726], [4.615, 0.889, -4.726], [6.152, 3.553, -4.724], [7.689, 6.215, -4.724], [7.69, 0.888, -2.832], [9.227, 3.552, -2.832], [10.765, 6.215, -2.832], [1.538, 0.888, -2.832], [3.076, 3.552, -2.832], [4.614, 6.215, -2.832], [4.614, 0.888, -2.832], [6.152, 3.552, -2.832], [7.69, 6.215, -2.832], [0.0, 0.0, -2.209], [1.538, 2.664, -2.209], [3.076, 5.327, -2.209], [3.076, 0.0, -2.209], [4.614, 2.664, -2.209], [6.152, 5.327, -2.209], [6.152, 0.0, -2.209], [7.69, 2.664, -2.209], [9.227, 5.327, -2.209], [0.0, 0.0, -0.315], [1.538, 2.664, -0.315], [3.076, 5.327, -0.315], [3.076, 0.0, -0.315], [4.614, 2.664, -0.315], [6.152, 5.327, -0.315], [6.152, 0.0, -0.315], [7.69, 2.664, -0.315], [9.227, 5.327, -0.315], [7.69, 0.888, 0.315], [9.227, 3.552, 0.315], [10.765, 6.215, 0.315], [1.538, 0.888, 0.315], [3.076, 3.552, 0.315], [4.614, 6.215, 0.315], [4.614, 0.888, 0.315], [6.152, 3.552, 0.315], [7.69, 6.215, 0.315], [7.69, 0.888, 2.203], [9.227, 3.552, 2.203], [10.765, 6.215, 2.203], [1.538, 0.888, 2.203], [3.076, 3.552, 2.203], [4.614, 6.215, 2.203], [4.614, 0.888, 2.203], [6.152, 3.552, 2.203], [7.69, 6.215, 2.203], [6.152, 1.776, 2.826], [7.69, 4.44, 2.826], [9.227, 7.103, 2.826], [9.227, 1.776, 2.826], [10.765, 4.44, 2.826], [12.303, 7.103, 2.826], [3.076, 1.776, 2.826], [4.614, 4.44, 2.826], [6.152, 7.103, 2.826], [6.154, 1.772, 4.724], [7.691, 4.436, 4.722], [9.23, 7.098, 4.722], [9.228, 1.773, 4.724], [10.765, 4.437, 4.722], [12.304, 7.099, 4.727], [3.074, 1.773, 4.724], [4.616, 4.438, 4.726], [6.151, 7.099, 4.726], [7.693, 0.884, 5.355], [9.228, 3.55, 5.349], [10.766, 6.209, 5.354], [1.536, 0.882, 5.354], [3.075, 3.552, 5.35], [4.614, 6.213, 5.36], [4.614, 0.882, 5.343], [6.155, 3.549, 5.35], [7.692, 6.211, 5.353], [4.615, 0.879, 7.229], [9.228, 3.547, 7.241], [7.692, 6.206, 7.246], [6.16, 3.546, 7.242], [3.075, 3.551, 7.243], [10.767, 6.206, 7.25], [1.533, 0.876, 7.247], [7.696, 0.879, 7.253], [4.615, 6.212, 7.259], [4.615, 2.654, 7.832], [3.079, -0.007, 7.852], [6.15, -0.008, 7.852], [10.763, 2.654, 7.85], [9.228, 5.318, 7.878], [6.157, 5.321, 7.867], [7.7, 2.659, 7.863], [12.305, 5.326, 7.883], [4.614, 7.981, 7.895], [4.616, 2.658, 9.717], [3.075, -0.012, 9.749], [6.151, -0.01, 9.748], [1.545, 2.651, 9.744], [9.23, 5.32, 9.792], [6.163, 5.309, 9.774], [7.691, 2.652, 9.769], [12.299, 5.313, 9.803], [4.613, 7.975, 9.824], [4.613, 0.884, 10.334], [3.077, 3.533, 10.331], [6.15, 3.534, 10.329], [7.686, 6.215, 10.382], [10.764, 6.214, 10.391], [1.545, 0.876, 10.365], [9.241, 3.537, 10.393], [7.679, 0.878, 10.362], [4.629, 6.183, 10.404], [10.492, 6.444, 12.385], [4.61, 1.007, 12.37], [7.86, 6.464, 12.393], [1.84, 1.066, 12.343], [3.228, 3.329, 12.339], [5.956, 3.314, 12.314], [9.53, 3.366, 12.372], [7.333, 1.046, 12.32], [4.794, 5.937, 12.373], [12.488, 7.043, 13.933], [9.071, 1.434, 14.24], [6.504, 5.02, 14.132], [11.356, 4.595, 14.284], [8.76, 4.086, 14.704], [6.504, 7.8, 14.705], [4.458, 0.503, 14.916], [4.861, 4.347, 15.926], [6.991, 0.303, 15.937], [2.809, 2.467, 15.839], [9.588, 6.2, 15.909], [8.135, 2.544, 16.681], [5.935, 6.53, 16.906], [5.342, 2.089, 16.997], [12.194, 5.89, 16.7], [1.202, 2.355, 17.862], [8.328, 6.382, 18.064], [8.784, 0.191, 17.939], [6.539, 4.225, 18.224], [4.781, 0.77, 19.102], [11.604, 4.608, 18.82], [6.509, 7.938, 19.247], [8.909, 4.066, 19.359], [7.301, 0.324, 19.906], [4.768, 4.143, 20.063], [10.071, 6.364, 20.069], [2.815, 2.299, 19.976], [6.448, 7.091, 21.665], [7.853, 1.58, 21.954]]}}, {"contact_face": "(100)", "contact_strains_percent": [5.2, 2.0], "area_angstrom2": 73.7, "formula": "C81Ga57Si81", "electron_barrier_eV": 2.2, "hole_barrier_eV": 0.94, "interface_energy_J_per_m2": 1.47, "rough_electron_barrier_at_the_opposite_face_eV": 1.19, "k_mesh": [4, 4, 1], "largest_force_eV_per_angstrom": 0.07, "relaxation_settled": true, "thickest_mixed_layer_angstrom": 0.0, "contact_atoms": 57, "contact_atoms_over_3.6_angstrom_from_the_semiconductors": 39, "structure_from_the_learned_potential": {"lattice_angstrom": [[9.227, 0.0, 0.0], [4.614, 7.991, 0.0], [3.399, 3.52, 37.632]], "species": ["Ga", "Ga", "Ga", "Ga", "Ga", "Ga", "Ga", "Ga", "Ga", "Ga", "Ga", "Ga", "Ga", "Ga", "Ga", "Ga", "Ga", "Si", "Si", "Si", "Si", "Si", "Si", "Si", "Si", "Si", "C", "C", "C", "C", "C", "C", "C", "C", "C", "Si", "Si", "Si", "Si", "Si", "Si", "Si", "Si", "Si", "C", "C", "C", "C", "C", "C", "C", "C", "C", "Si", "Si", "Si", "Si", "Si", "Si", "Si", "Si", "Si", "C", "C", "C", "C", "C", "C", "C", "C", "C", "Si", "Si", "Si", "Si", "Si", "Si", "Si", "Si", "Si", "C", "C", "C", "C", "C", "C", "C", "C", "C", "Si", "Si", "Si", "Si", "Si", "Si", "Si", "Si", "Si", "C", "C", "C", "C", "C", "C", "C", "C", "C", "Si", "Si", "Si", "Si", "Si", "Si", "Si", "Si", "Si", "C", "C", "C", "C", "C", "C", "C", "C", "C", "Si", "Si", "Si", "Si", "Si", "Si", "Si", "Si", "Si", "C", "C", "C", "C", "C", "C", "C", "C", "C", "Si", "Si", "Si", "Si", "Si", "Si", "Si", "Si", "Si", "C", "C", "C", "C", "C", "C", "C", "C", "C", "Si", "Si", "Si", "Si", "Si", "Si", "Si", "Si", "Si", "C", "C", "C", "C", "C", "C", "C", "C", "C", "Ga", "Ga", "Ga", "Ga", "Ga", "Ga", "Ga", "Ga", "Ga", "Ga", "Ga", "Ga", "Ga", "Ga", "Ga", "Ga", "Ga", "Ga", "Ga", "Ga", "Ga", "Ga", "Ga", "Ga", "Ga", "Ga", "Ga", "Ga", "Ga", "Ga", "Ga", "Ga", "Ga", "Ga", "Ga", "Ga", "Ga", "Ga", "Ga", "Ga"], "cartesian_positions_angstrom": [[6.317, 1.886, -14.891], [0.333, 0.238, -15.303], [7.539, 5.887, -14.689], [11.49, 4.104, -14.738], [2.564, 1.394, -14.934], [8.845, 3.736, -14.604], [9.384, 7.806, -14.801], [4.796, 4.456, -14.779], [9.678, 5.649, -12.923], [10.547, 2.389, -12.861], [4.954, 2.753, -12.846], [7.349, 7.866, -12.847], [7.84, 2.261, -12.798], [12.38, 5.62, -12.789], [5.864, 5.641, -12.766], [13.705, 7.914, -12.842], [11.056, 7.934, -12.787], [4.62, 2.665, -10.395], [1.537, 2.659, -10.416], [9.253, 5.353, -10.423], [3.079, 5.331, -10.366], [7.688, 7.989, -10.404], [7.69, 2.659, -10.384], [6.14, 5.332, -10.371], [9.214, -0.007, -10.367], [10.768, 8.001, -10.364], [3.075, 3.543, -9.79], [9.23, 3.568, -9.804], [6.155, 3.553, -9.772], [7.698, 6.211, -9.791], [4.605, 0.891, -9.782], [1.533, 0.884, -9.774], [10.772, 6.223, -9.746], [4.611, 6.215, -9.732], [7.689, 0.893, -9.738], [3.075, 3.551, -7.878], [6.151, 3.552, -7.869], [9.23, 3.559, -7.888], [7.692, 6.219, -7.88], [4.609, 0.89, -7.874], [1.536, 0.889, -7.872], [10.768, 6.221, -7.858], [4.611, 6.219, -7.85], [7.69, 0.892, -7.853], [7.691, 4.442, -7.266], [10.766, 4.44, -7.261], [4.612, 4.437, -7.255], [6.155, 7.105, -7.255], [3.074, 1.778, -7.26], [9.23, 1.785, -7.258], [9.225, 7.107, -7.258], [6.146, 1.778, -7.255], [12.303, 7.108, -7.24], [6.15, 1.778, -5.352], [7.692, 4.442, -5.357], [9.226, 7.106, -5.354], [9.228, 1.782, -5.354], [10.765, 4.441, -5.356], [12.304, 7.106, -5.346], [3.076, 1.777, -5.355], [4.613, 4.44, -5.352], [6.154, 7.106, -5.352], [7.69, 0.892, -4.725], [9.228, 3.556, -4.726], [10.763, 6.217, -4.725], [1.538, 0.891, -4.726], [3.074, 3.552, -4.727], [4.615, 6.216, -4.724], [4.614, 0.888, -4.725], [6.153, 3.555, -4.727], [7.691, 6.215, -4.725], [7.69, 0.888, -2.832], [9.227, 3.552, -2.832], [10.765, 6.215, -2.832], [1.538, 0.888, -2.832], [3.076, 3.552, -2.832], [4.614, 6.215, -2.832], [4.614, 0.888, -2.832], [6.152, 3.552, -2.832], [7.69, 6.215, -2.832], [0.0, 0.0, -2.209], [1.538, 2.664, -2.209], [3.076, 5.327, -2.209], [3.076, 0.0, -2.209], [4.614, 2.664, -2.209], [6.152, 5.327, -2.209], [6.152, 0.0, -2.209], [7.69, 2.664, -2.209], [9.227, 5.327, -2.209], [0.0, 0.0, -0.315], [1.538, 2.664, -0.315], [3.076, 5.327, -0.315], [3.076, 0.0, -0.315], [4.614, 2.664, -0.315], [6.152, 5.327, -0.315], [6.152, 0.0, -0.315], [7.69, 2.664, -0.315], [9.227, 5.327, -0.315], [7.69, 0.888, 0.315], [9.227, 3.552, 0.315], [10.765, 6.215, 0.315], [1.538, 0.888, 0.315], [3.076, 3.552, 0.315], [4.614, 6.215, 0.315], [4.614, 0.888, 0.315], [6.152, 3.552, 0.315], [7.69, 6.215, 0.315], [7.69, 0.888, 2.203], [9.227, 3.552, 2.203], [10.765, 6.215, 2.203], [1.538, 0.888, 2.203], [3.076, 3.552, 2.203], [4.614, 6.215, 2.203], [4.614, 0.888, 2.203], [6.152, 3.552, 2.203], [7.69, 6.215, 2.203], [6.152, 1.776, 2.826], [7.69, 4.44, 2.826], [9.227, 7.103, 2.826], [9.227, 1.776, 2.826], [10.765, 4.44, 2.826], [12.303, 7.103, 2.826], [3.076, 1.776, 2.826], [4.614, 4.44, 2.826], [6.152, 7.103, 2.826], [6.154, 1.776, 4.725], [7.691, 4.438, 4.723], [9.229, 7.102, 4.727], [9.228, 1.776, 4.724], [10.766, 4.442, 4.727], [12.304, 7.103, 4.729], [3.079, 1.778, 4.725], [4.616, 4.44, 4.725], [6.153, 7.1, 4.725], [7.691, 0.888, 5.356], [9.227, 3.552, 5.352], [10.766, 6.215, 5.362], [1.539, 0.887, 5.343], [3.076, 3.557, 5.351], [4.614, 6.213, 5.36], [4.618, 0.886, 5.349], [6.155, 3.552, 5.354], [7.69, 6.21, 5.354], [1.538, 0.884, 7.232], [6.153, 3.549, 7.249], [4.621, 0.883, 7.244], [7.689, 6.206, 7.251], [3.074, 3.56, 7.247], [9.224, 3.551, 7.25], [7.688, 0.887, 7.252], [4.61, 6.208, 7.259], [10.769, 6.214, 7.267], [7.688, 7.986, 7.834], [10.764, 2.66, 7.841], [4.612, 2.663, 7.841], [9.228, -0.003, 7.858], [9.229, 5.324, 7.882], [6.149, 5.32, 7.882], [12.302, 5.332, 7.903], [10.774, 7.989, 7.885], [7.687, 2.661, 7.882], [7.691, 7.985, 9.724], [10.766, 2.663, 9.732], [4.602, 2.656, 9.729], [0.011, 0.001, 9.756], [9.22, 5.32, 9.798], [6.15, 5.315, 9.798], [7.69, 2.661, 9.802], [6.158, 0.005, 9.808], [12.302, 5.333, 9.838], [1.55, 0.89, 10.32], [4.606, 0.885, 10.308], [3.074, 3.546, 10.338], [7.681, 6.216, 10.355], [9.234, 3.541, 10.374], [6.133, 3.53, 10.378], [4.626, 6.224, 10.403], [10.748, 6.218, 10.419], [7.709, 0.886, 10.402], [4.36, 0.948, 12.315], [2.999, 3.251, 12.344], [7.679, 6.569, 12.352], [9.587, 3.32, 12.367], [1.705, 0.949, 12.406], [4.894, 6.528, 12.382], [5.787, 3.298, 12.36], [8.141, 0.96, 12.386], [10.485, 6.308, 12.427], [12.293, 6.954, 14.152], [7.61, 2.765, 14.217], [6.254, 5.163, 14.152], [5.862, 0.726, 14.302], [3.675, 4.413, 14.398], [8.966, 5.083, 14.144], [1.757, 0.793, 14.989], [9.421, 6.311, 16.268], [2.454, 2.98, 16.312], [5.515, 3.243, 16.043], [13.576, 7.742, 16.341], [4.188, 0.87, 16.239], [11.927, 5.75, 16.582], [6.832, 6.444, 16.301], [9.103, 2.41, 16.227], [5.978, 4.7, 18.155], [7.966, 0.952, 18.447], [3.019, 1.426, 18.559], [10.179, 5.473, 18.656], [1.247, -0.448, 18.545], [8.43, 3.652, 18.362], [3.449, 4.178, 18.549], [5.491, 0.324, 18.578], [2.202, 2.857, 20.557], [9.078, 6.842, 20.576], [13.51, 7.562, 20.678], [6.531, 3.257, 20.344], [11.736, 5.619, 20.842], [4.632, 1.564, 20.92], [9.009, 2.196, 20.645], [6.675, 6.04, 20.506]]}, "structure_relaxed_in_r2scan": {"lattice_angstrom": [[9.227, 0.0, 0.0], [4.614, 7.991, 0.0], [3.43, 3.49, 37.61]], "species": ["Ga", "Ga", "Ga", "Ga", "Ga", "Ga", "Ga", "Ga", "Ga", "Ga", "Ga", "Ga", "Ga", "Ga", "Ga", "Ga", "Ga", "Si", "Si", "Si", "Si", "Si", "Si", "Si", "Si", "Si", "C", "C", "C", "C", "C", "C", "C", "C", "C", "Si", "Si", "Si", "Si", "Si", "Si", "Si", "Si", "Si", "C", "C", "C", "C", "C", "C", "C", "C", "C", "Si", "Si", "Si", "Si", "Si", "Si", "Si", "Si", "Si", "C", "C", "C", "C", "C", "C", "C", "C", "C", "Si", "Si", "Si", "Si", "Si", "Si", "Si", "Si", "Si", "C", "C", "C", "C", "C", "C", "C", "C", "C", "Si", "Si", "Si", "Si", "Si", "Si", "Si", "Si", "Si", "C", "C", "C", "C", "C", "C", "C", "C", "C", "Si", "Si", "Si", "Si", "Si", "Si", "Si", "Si", "Si", "C", "C", "C", "C", "C", "C", "C", "C", "C", "Si", "Si", "Si", "Si", "Si", "Si", "Si", "Si", "Si", "C", "C", "C", "C", "C", "C", "C", "C", "C", "Si", "Si", "Si", "Si", "Si", "Si", "Si", "Si", "Si", "C", "C", "C", "C", "C", "C", "C", "C", "C", "Si", "Si", "Si", "Si", "Si", "Si", "Si", "Si", "Si", "C", "C", "C", "C", "C", "C", "C", "C", "C", "Ga", "Ga", "Ga", "Ga", "Ga", "Ga", "Ga", "Ga", "Ga", "Ga", "Ga", "Ga", "Ga", "Ga", "Ga", "Ga", "Ga", "Ga", "Ga", "Ga", "Ga", "Ga", "Ga", "Ga", "Ga", "Ga", "Ga", "Ga", "Ga", "Ga", "Ga", "Ga", "Ga", "Ga", "Ga", "Ga", "Ga", "Ga", "Ga", "Ga"], "cartesian_positions_angstrom": [[6.321, 1.994, -14.921], [0.478, 0.382, -15.225], [7.58, 5.895, -14.685], [11.486, 4.159, -14.738], [2.767, 1.515, -14.887], [8.866, 3.685, -14.562], [9.468, 7.798, -14.792], [4.854, 4.467, -14.792], [9.604, 5.644, -12.897], [10.546, 2.392, -12.851], [4.674, 2.63, -12.911], [7.382, 7.863, -12.838], [7.736, 2.287, -12.797], [12.383, 5.604, -12.816], [5.918, 5.577, -12.77], [13.684, 7.91, -12.824], [11.063, 7.905, -12.781], [4.608, 2.658, -10.408], [1.533, 2.656, -10.409], [9.248, 5.351, -10.413], [3.081, 5.325, -10.388], [7.68, 7.988, -10.393], [7.687, 2.654, -10.394], [6.137, 5.33, -10.384], [9.217, -0.002, -10.377], [10.772, 8.0, -10.376], [3.07, 3.543, -9.788], [9.228, 3.564, -9.799], [6.146, 3.546, -9.784], [7.693, 6.211, -9.781], [4.604, 0.886, -9.784], [1.534, 0.888, -9.765], [10.774, 6.221, -9.751], [4.609, 6.215, -9.739], [7.689, 0.893, -9.733], [3.074, 3.547, -7.878], [6.147, 3.548, -7.878], [9.228, 3.557, -7.885], [7.692, 6.214, -7.877], [4.609, 0.887, -7.874], [1.536, 0.887, -7.87], [10.769, 6.217, -7.864], [4.61, 6.217, -7.859], [7.689, 0.888, -7.856], [7.688, 4.438, -7.262], [10.766, 4.438, -7.256], [4.611, 4.436, -7.255], [6.154, 7.102, -7.252], [3.075, 1.775, -7.254], [9.229, 1.782, -7.253], [9.226, 7.104, -7.254], [6.146, 1.776, -7.252], [12.303, 7.105, -7.237], [6.149, 1.776, -5.352], [7.689, 4.439, -5.356], [9.226, 7.104, -5.352], [9.228, 1.779, -5.353], [10.765, 4.438, -5.354], [12.303, 7.104, -5.346], [3.075, 1.776, -5.353], [4.613, 4.437, -5.353], [6.153, 7.103, -5.352], [7.689, 0.89, -4.726], [9.226, 3.553, -4.726], [10.764, 6.214, -4.725], [1.537, 0.888, -4.726], [3.075, 3.551, -4.726], [4.614, 6.214, -4.725], [4.612, 0.888, -4.725], [6.151, 3.552, -4.727], [7.689, 6.214, -4.727], [7.69, 0.888, -2.832], [9.227, 3.552, -2.832], [10.765, 6.215, -2.832], [1.538, 0.888, -2.832], [3.076, 3.552, -2.832], [4.614, 6.215, -2.832], [4.614, 0.888, -2.832], [6.152, 3.552, -2.832], [7.69, 6.215, -2.832], [0.0, 0.0, -2.209], [1.538, 2.664, -2.209], [3.076, 5.327, -2.209], [3.076, 0.0, -2.209], [4.614, 2.664, -2.209], [6.152, 5.327, -2.209], [6.152, 0.0, -2.209], [7.69, 2.664, -2.209], [9.227, 5.327, -2.209], [0.0, 0.0, -0.315], [1.538, 2.664, -0.315], [3.076, 5.327, -0.315], [3.076, 0.0, -0.315], [4.614, 2.664, -0.315], [6.152, 5.327, -0.315], [6.152, 0.0, -0.315], [7.69, 2.664, -0.315], [9.227, 5.327, -0.315], [7.69, 0.888, 0.315], [9.227, 3.552, 0.315], [10.765, 6.215, 0.315], [1.538, 0.888, 0.315], [3.076, 3.552, 0.315], [4.614, 6.215, 0.315], [4.614, 0.888, 0.315], [6.152, 3.552, 0.315], [7.69, 6.215, 0.315], [7.69, 0.888, 2.203], [9.227, 3.552, 2.203], [10.765, 6.215, 2.203], [1.538, 0.888, 2.203], [3.076, 3.552, 2.203], [4.614, 6.215, 2.203], [4.614, 0.888, 2.203], [6.152, 3.552, 2.203], [7.69, 6.215, 2.203], [6.152, 1.776, 2.826], [7.69, 4.44, 2.826], [9.227, 7.103, 2.826], [9.227, 1.776, 2.826], [10.765, 4.44, 2.826], [12.303, 7.103, 2.826], [3.076, 1.776, 2.826], [4.614, 4.44, 2.826], [6.152, 7.103, 2.826], [6.152, 1.772, 4.724], [7.688, 4.435, 4.722], [9.228, 7.097, 4.726], [9.225, 1.773, 4.724], [10.763, 4.438, 4.726], [12.302, 7.099, 4.728], [3.077, 1.772, 4.725], [4.614, 4.436, 4.724], [6.15, 7.097, 4.724], [7.687, 0.884, 5.356], [9.223, 3.549, 5.351], [10.765, 6.211, 5.362], [1.536, 0.882, 5.341], [3.075, 3.552, 5.349], [4.612, 6.209, 5.356], [4.617, 0.881, 5.348], [6.153, 3.548, 5.351], [7.688, 6.207, 5.352], [1.535, 0.879, 7.228], [6.151, 3.544, 7.246], [4.62, 0.876, 7.241], [7.686, 6.2, 7.246], [3.074, 3.552, 7.241], [9.22, 3.546, 7.246], [7.685, 0.88, 7.252], [4.61, 6.203, 7.253], [10.767, 6.209, 7.264], [7.687, 7.981, 7.831], [10.762, 2.656, 7.833], [4.61, 2.655, 7.839], [9.226, -0.009, 7.855], [9.226, 5.319, 7.877], [6.146, 5.315, 7.878], [12.302, 5.323, 7.894], [10.77, 7.982, 7.89], [7.685, 2.655, 7.878], [7.689, 7.975, 9.718], [10.764, 2.653, 9.72], [4.601, 2.643, 9.728], [0.006, -0.009, 9.749], [9.214, 5.31, 9.79], [6.148, 5.312, 9.795], [7.687, 2.652, 9.794], [6.153, -0.009, 9.815], [12.302, 5.316, 9.821], [1.546, 0.88, 10.315], [4.603, 0.874, 10.328], [3.072, 3.529, 10.339], [7.678, 6.21, 10.361], [9.232, 3.53, 10.367], [6.13, 3.524, 10.375], [4.619, 6.216, 10.399], [10.752, 6.2, 10.415], [7.706, 0.876, 10.401], [4.331, 0.921, 12.321], [2.984, 3.243, 12.327], [7.7, 6.551, 12.342], [9.56, 3.345, 12.347], [1.68, 0.945, 12.367], [4.855, 6.516, 12.371], [5.809, 3.297, 12.339], [8.122, 0.956, 12.375], [10.563, 6.132, 12.402], [12.239, 6.976, 14.133], [7.648, 2.794, 14.174], [6.265, 5.186, 14.122], [5.813, 0.739, 14.285], [3.677, 4.436, 14.338], [8.967, 5.099, 14.089], [1.736, 0.824, 14.959], [9.362, 6.259, 16.226], [2.478, 3.03, 16.27], [5.627, 3.246, 16.022], [13.551, 7.761, 16.313], [4.189, 0.853, 16.272], [11.925, 5.774, 16.56], [6.773, 6.46, 16.268], [9.089, 2.448, 16.213], [6.016, 4.761, 18.167], [7.978, 0.865, 18.487], [2.984, 1.615, 18.52], [10.14, 5.489, 18.604], [1.302, -0.323, 18.488], [8.431, 3.619, 18.38], [3.508, 4.304, 18.564], [5.465, 0.522, 18.645], [2.285, 2.891, 20.629], [9.112, 6.86, 20.548], [13.5, 7.6, 20.668], [6.478, 3.435, 20.378], [11.799, 5.611, 20.808], [4.699, 1.574, 20.958], [9.049, 2.296, 20.597], [6.667, 6.209, 20.47]]}}, {"contact_face": "(001)", "contact_strains_percent": [5.2, 3.3], "area_angstrom2": 73.7, "formula": "C81Ga50Si81", "electron_barrier_eV": 2.29, "hole_barrier_eV": 0.85, "interface_energy_J_per_m2": 1.4, "rough_electron_barrier_at_the_opposite_face_eV": 1.55, "k_mesh": [4, 4, 1], "largest_force_eV_per_angstrom": 0.087, "relaxation_settled": true, "thickest_mixed_layer_angstrom": 0.0, "contact_atoms": 50, "contact_atoms_over_3.6_angstrom_from_the_semiconductors": 32, "structure_from_the_learned_potential": {"lattice_angstrom": [[9.227, 0.0, 0.0], [4.614, 7.991, 0.0], [3.426, 3.552, 36.189]], "species": ["Ga", "Ga", "Ga", "Ga", "Ga", "Ga", "Ga", "Ga", "Ga", "Ga", "Ga", "Si", "Si", "Si", "Si", "Si", "Si", "Si", "Si", "Si", "C", "C", "C", "C", "C", "C", "C", "C", "C", "Si", "Si", "Si", "Si", "Si", "Si", "Si", "Si", "Si", "C", "C", "C", "C", "C", "C", "C", "C", "C", "Si", "Si", "Si", "Si", "Si", "Si", "Si", "Si", "Si", "C", "C", "C", "C", "C", "C", "C", "C", "C", "Si", "Si", "Si", "Si", "Si", "Si", "Si", "Si", "Si", "C", "C", "C", "C", "C", "C", "C", "C", "C", "Si", "Si", "Si", "Si", "Si", "Si", "Si", "Si", "Si", "C", "C", "C", "C", "C", "C", "C", "C", "C", "Si", "Si", "Si", "Si", "Si", "Si", "Si", "Si", "Si", "C", "C", "C", "C", "C", "C", "C", "C", "C", "Si", "Si", "Si", "Si", "Si", "Si", "Si", "Si", "Si", "C", "C", "C", "C", "C", "C", "C", "C", "C", "Si", "Si", "Si", "Si", "Si", "Si", "Si", "Si", "Si", "C", "C", "C", "C", "C", "C", "C", "C", "C", "Si", "Si", "Si", "Si", "Si", "Si", "Si", "Si", "Si", "C", "C", "C", "C", "C", "C", "C", "C", "C", "Ga", "Ga", "Ga", "Ga", "Ga", "Ga", "Ga", "Ga", "Ga", "Ga", "Ga", "Ga", "Ga", "Ga", "Ga", "Ga", "Ga", "Ga", "Ga", "Ga", "Ga", "Ga", "Ga", "Ga", "Ga", "Ga", "Ga", "Ga", "Ga", "Ga", "Ga", "Ga", "Ga", "Ga", "Ga", "Ga", "Ga", "Ga", "Ga"], "cartesian_positions_angstrom": [[11.831, 6.718, -14.545], [7.315, 6.472, -14.501], [9.022, 4.917, -12.889], [7.782, 2.621, -12.787], [1.326, 2.594, -12.865], [6.271, 0.429, -12.811], [3.085, 0.524, -12.892], [3.408, 5.026, -12.85], [6.114, 5.045, -12.8], [9.101, 0.285, -12.943], [4.718, 2.67, -12.835], [9.224, 5.325, -10.422], [6.147, 0.023, -10.4], [3.089, 0.02, -10.407], [3.079, 5.313, -10.417], [6.168, 5.326, -10.375], [9.228, 0.002, -10.429], [7.693, 2.669, -10.347], [1.53, 2.675, -10.385], [4.628, 2.667, -10.357], [10.767, 6.218, -9.822], [7.702, 6.233, -9.79], [9.228, 3.564, -9.742], [4.615, 6.216, -9.792], [7.694, 0.887, -9.76], [1.54, 0.89, -9.78], [4.618, 0.895, -9.744], [6.16, 3.558, -9.726], [3.074, 3.549, -9.758], [10.767, 6.216, -7.902], [7.697, 6.221, -7.888], [9.23, 3.563, -7.861], [4.614, 6.217, -7.889], [7.694, 0.892, -7.87], [1.537, 0.894, -7.883], [4.616, 0.895, -7.865], [3.077, 3.556, -7.869], [6.154, 3.558, -7.848], [12.301, 7.102, -7.265], [6.154, 7.106, -7.267], [9.234, 7.105, -7.265], [9.23, 1.783, -7.254], [10.77, 4.451, -7.257], [7.691, 4.453, -7.249], [4.611, 4.446, -7.252], [6.154, 1.778, -7.247], [3.075, 1.779, -7.254], [6.156, 1.777, -5.35], [7.693, 4.446, -5.351], [9.232, 7.101, -5.357], [9.229, 1.772, -5.354], [10.767, 4.444, -5.356], [12.304, 7.102, -5.357], [3.075, 1.777, -5.354], [4.614, 4.444, -5.352], [6.154, 7.104, -5.357], [7.691, 0.885, -4.723], [9.23, 3.55, -4.726], [10.767, 6.217, -4.724], [1.54, 0.886, -4.723], [3.076, 3.554, -4.723], [4.616, 6.22, -4.726], [4.614, 0.887, -4.727], [6.153, 3.555, -4.723], [7.692, 6.221, -4.725], [7.69, 0.888, -2.832], [9.227, 3.552, -2.832], [10.765, 6.215, -2.832], [1.538, 0.888, -2.832], [3.076, 3.552, -2.832], [4.614, 6.215, -2.832], [4.614, 0.888, -2.832], [6.152, 3.552, -2.832], [7.69, 6.215, -2.832], [0.0, 0.0, -2.209], [1.538, 2.664, -2.209], [3.076, 5.327, -2.209], [3.076, 0.0, -2.209], [4.614, 2.664, -2.209], [6.152, 5.327, -2.209], [6.152, 0.0, -2.209], [7.69, 2.664, -2.209], [9.227, 5.327, -2.209], [0.0, 0.0, -0.315], [1.538, 2.664, -0.315], [3.076, 5.327, -0.315], [3.076, 0.0, -0.315], [4.614, 2.664, -0.315], [6.152, 5.327, -0.315], [6.152, 0.0, -0.315], [7.69, 2.664, -0.315], [9.227, 5.327, -0.315], [7.69, 0.888, 0.315], [9.227, 3.552, 0.315], [10.765, 6.215, 0.315], [1.538, 0.888, 0.315], [3.076, 3.552, 0.315], [4.614, 6.215, 0.315], [4.614, 0.888, 0.315], [6.152, 3.552, 0.315], [7.69, 6.215, 0.315], [7.69, 0.888, 2.203], [9.227, 3.552, 2.203], [10.765, 6.215, 2.203], [1.538, 0.888, 2.203], [3.076, 3.552, 2.203], [4.614, 6.215, 2.203], [4.614, 0.888, 2.203], [6.152, 3.552, 2.203], [7.69, 6.215, 2.203], [6.152, 1.776, 2.826], [7.69, 4.44, 2.826], [9.227, 7.103, 2.826], [9.227, 1.776, 2.826], [10.765, 4.44, 2.826], [12.303, 7.103, 2.826], [3.076, 1.776, 2.826], [4.614, 4.44, 2.826], [6.152, 7.103, 2.826], [6.153, 1.774, 4.727], [7.689, 4.441, 4.724], [9.23, 7.104, 4.725], [9.225, 1.777, 4.731], [10.765, 4.445, 4.728], [12.3, 7.107, 4.728], [3.078, 1.776, 4.727], [4.617, 4.441, 4.722], [6.152, 7.102, 4.724], [7.687, 0.888, 5.365], [9.225, 3.556, 5.355], [10.764, 6.22, 5.361], [1.538, 0.884, 5.355], [3.078, 3.555, 5.346], [4.612, 6.219, 5.351], [4.616, 0.884, 5.358], [6.154, 3.55, 5.352], [7.692, 6.216, 5.353], [3.07, 3.547, 7.237], [6.155, 3.543, 7.242], [4.605, 6.223, 7.246], [1.538, 0.881, 7.257], [7.692, 6.216, 7.251], [9.224, 3.551, 7.254], [10.764, 6.223, 7.261], [4.611, 0.878, 7.258], [7.688, 0.886, 7.269], [6.146, 5.324, 7.838], [4.611, 2.658, 7.842], [10.761, 2.658, 7.854], [12.3, 5.323, 7.85], [9.225, 0.003, 7.894], [7.688, 7.983, 7.894], [9.228, 5.329, 7.878], [7.69, 2.662, 7.886], [6.151, 0.005, 7.907], [6.141, 5.32, 9.723], [1.54, 2.662, 9.746], [4.603, 2.658, 9.731], [12.299, 5.322, 9.746], [0.0, 0.013, 9.814], [7.688, 7.976, 9.82], [9.236, 5.325, 9.794], [7.695, 2.673, 9.806], [6.159, 0.013, 9.842], [3.074, 3.552, 10.322], [4.603, 6.214, 10.33], [1.543, 0.892, 10.389], [6.134, 3.55, 10.323], [9.243, 3.554, 10.37], [7.676, 6.179, 10.374], [4.604, 0.895, 10.387], [10.781, 6.215, 10.382], [7.7, 0.911, 10.453], [4.733, 5.986, 12.325], [7.348, 5.912, 12.344], [3.086, 3.464, 12.365], [1.566, 1.15, 12.393], [9.579, 3.51, 12.371], [5.834, 3.575, 12.332], [4.573, 1.235, 12.391], [7.81, 1.092, 12.488], [10.955, 5.978, 12.377], [6.104, -0.045, 14.126], [7.7, 7.824, 13.972], [9.15, 5.477, 14.157], [7.609, 3.25, 14.04], [4.729, 7.708, 14.188], [3.545, 5.057, 14.444], [6.129, 4.592, 15.758], [4.296, 0.83, 16.0], [10.683, 4.982, 16.079], [8.921, 0.554, 16.525], [11.187, 7.374, 16.74], [8.458, 3.029, 16.415], [6.636, 7.038, 16.207], [3.962, 3.294, 16.428], [6.228, 3.1, 18.026], [8.767, 7.158, 17.994], [10.871, 3.016, 17.765], [13.138, 7.224, 18.851], [6.209, 0.78, 19.234], [8.472, 4.659, 18.518], [1.68, 0.51, 18.399], [3.887, 4.656, 18.741], [6.12, 4.643, 20.201], [3.537, 0.39, 20.29], [10.775, 4.445, 19.974], [8.5, 0.856, 20.866], [9.792, 6.529, 21.239], [8.395, 3.571, 21.117], [6.071, 6.974, 21.276], [3.799, 2.992, 20.856]]}, "structure_relaxed_in_r2scan": {"lattice_angstrom": [[9.227, 0.0, 0.0], [4.614, 7.991, 0.0], [3.325, 3.28, 36.286]], "species": ["Ga", "Ga", "Ga", "Ga", "Ga", "Ga", "Ga", "Ga", "Ga", "Ga", "Ga", "Si", "Si", "Si", "Si", "Si", "Si", "Si", "Si", "Si", "C", "C", "C", "C", "C", "C", "C", "C", "C", "Si", "Si", "Si", "Si", "Si", "Si", "Si", "Si", "Si", "C", "C", "C", "C", "C", "C", "C", "C", "C", "Si", "Si", "Si", "Si", "Si", "Si", "Si", "Si", "Si", "C", "C", "C", "C", "C", "C", "C", "C", "C", "Si", "Si", "Si", "Si", "Si", "Si", "Si", "Si", "Si", "C", "C", "C", "C", "C", "C", "C", "C", "C", "Si", "Si", "Si", "Si", "Si", "Si", "Si", "Si", "Si", "C", "C", "C", "C", "C", "C", "C", "C", "C", "Si", "Si", "Si", "Si", "Si", "Si", "Si", "Si", "Si", "C", "C", "C", "C", "C", "C", "C", "C", "C", "Si", "Si", "Si", "Si", "Si", "Si", "Si", "Si", "Si", "C", "C", "C", "C", "C", "C", "C", "C", "C", "Si", "Si", "Si", "Si", "Si", "Si", "Si", "Si", "Si", "C", "C", "C", "C", "C", "C", "C", "C", "C", "Si", "Si", "Si", "Si", "Si", "Si", "Si", "Si", "Si", "C", "C", "C", "C", "C", "C", "C", "C", "C", "Ga", "Ga", "Ga", "Ga", "Ga", "Ga", "Ga", "Ga", "Ga", "Ga", "Ga", "Ga", "Ga", "Ga", "Ga", "Ga", "Ga", "Ga", "Ga", "Ga", "Ga", "Ga", "Ga", "Ga", "Ga", "Ga", "Ga", "Ga", "Ga", "Ga", "Ga", "Ga", "Ga", "Ga", "Ga", "Ga", "Ga", "Ga", "Ga"], "cartesian_positions_angstrom": [[11.926, 6.795, -14.725], [7.499, 6.466, -14.666], [8.972, 4.943, -12.853], [7.761, 2.595, -12.814], [1.276, 2.635, -12.905], [6.402, 0.28, -12.764], [2.769, 0.335, -12.816], [3.598, 5.307, -12.823], [6.229, 5.101, -12.846], [9.169, 0.263, -12.911], [4.697, 2.598, -12.8], [9.221, 5.322, -10.412], [6.146, 0.005, -10.384], [3.057, 0.004, -10.383], [3.093, 5.32, -10.416], [6.166, 5.321, -10.389], [9.217, -0.002, -10.402], [7.679, 2.662, -10.372], [1.52, 2.676, -10.416], [4.611, 2.656, -10.372], [10.769, 6.207, -9.805], [7.696, 6.219, -9.768], [9.219, 3.558, -9.754], [4.624, 6.216, -9.772], [7.686, 0.884, -9.746], [1.522, 0.896, -9.765], [4.603, 0.882, -9.759], [6.144, 3.55, -9.749], [3.068, 3.548, -9.777], [10.767, 6.21, -7.887], [7.692, 6.217, -7.871], [9.224, 3.554, -7.868], [4.616, 6.217, -7.875], [7.69, 0.887, -7.863], [1.53, 0.891, -7.872], [4.609, 0.887, -7.865], [3.071, 3.551, -7.877], [6.148, 3.552, -7.861], [12.302, 7.1, -7.254], [6.153, 7.105, -7.251], [9.232, 7.1, -7.255], [9.225, 1.778, -7.245], [10.764, 4.44, -7.253], [7.687, 4.442, -7.248], [4.609, 4.441, -7.252], [6.148, 1.774, -7.246], [3.071, 1.776, -7.252], [6.15, 1.775, -5.35], [7.688, 4.44, -5.351], [9.229, 7.101, -5.354], [9.226, 1.776, -5.35], [10.765, 4.44, -5.354], [12.302, 7.101, -5.354], [3.074, 1.776, -5.353], [4.611, 4.44, -5.353], [6.152, 7.104, -5.353], [7.688, 0.886, -4.725], [9.227, 3.552, -4.724], [10.765, 6.214, -4.724], [1.537, 0.888, -4.724], [3.074, 3.552, -4.725], [4.614, 6.215, -4.725], [4.612, 0.886, -4.726], [6.15, 3.552, -4.724], [7.689, 6.216, -4.725], [7.69, 0.888, -2.832], [9.227, 3.552, -2.832], [10.765, 6.215, -2.832], [1.538, 0.888, -2.832], [3.076, 3.552, -2.832], [4.614, 6.215, -2.832], [4.614, 0.888, -2.832], [6.152, 3.552, -2.832], [7.69, 6.215, -2.832], [0.0, 0.0, -2.209], [1.538, 2.664, -2.209], [3.076, 5.327, -2.209], [3.076, 0.0, -2.209], [4.614, 2.664, -2.209], [6.152, 5.327, -2.209], [6.152, 0.0, -2.209], [7.69, 2.664, -2.209], [9.227, 5.327, -2.209], [0.0, 0.0, -0.315], [1.538, 2.664, -0.315], [3.076, 5.327, -0.315], [3.076, 0.0, -0.315], [4.614, 2.664, -0.315], [6.152, 5.327, -0.315], [6.152, 0.0, -0.315], [7.69, 2.664, -0.315], [9.227, 5.327, -0.315], [7.69, 0.888, 0.315], [9.227, 3.552, 0.315], [10.765, 6.215, 0.315], [1.538, 0.888, 0.315], [3.076, 3.552, 0.315], [4.614, 6.215, 0.315], [4.614, 0.888, 0.315], [6.152, 3.552, 0.315], [7.69, 6.215, 0.315], [7.69, 0.888, 2.203], [9.227, 3.552, 2.203], [10.765, 6.215, 2.203], [1.538, 0.888, 2.203], [3.076, 3.552, 2.203], [4.614, 6.215, 2.203], [4.614, 0.888, 2.203], [6.152, 3.552, 2.203], [7.69, 6.215, 2.203], [6.152, 1.776, 2.826], [7.69, 4.44, 2.826], [9.227, 7.103, 2.826], [9.227, 1.776, 2.826], [10.765, 4.44, 2.826], [12.303, 7.103, 2.826], [3.076, 1.776, 2.826], [4.614, 4.44, 2.826], [6.152, 7.103, 2.826], [6.154, 1.775, 4.725], [7.692, 4.442, 4.721], [9.228, 7.104, 4.721], [9.229, 1.777, 4.727], [10.765, 4.444, 4.723], [12.303, 7.108, 4.724], [3.078, 1.775, 4.724], [4.617, 4.443, 4.721], [6.154, 7.105, 4.722], [7.691, 0.89, 5.362], [9.227, 3.555, 5.351], [10.765, 6.222, 5.353], [1.539, 0.886, 5.354], [3.076, 3.554, 5.339], [4.615, 6.222, 5.347], [4.617, 0.884, 5.353], [6.156, 3.552, 5.345], [7.692, 6.218, 5.35], [3.077, 3.555, 7.223], [6.157, 3.548, 7.233], [4.613, 6.226, 7.237], [1.54, 0.884, 7.249], [7.695, 6.219, 7.242], [9.228, 3.556, 7.244], [10.766, 6.226, 7.247], [4.618, 0.88, 7.249], [7.694, 0.892, 7.262], [6.15, 5.329, 7.834], [4.613, 2.661, 7.825], [10.769, 2.664, 7.838], [12.304, 5.332, 7.837], [9.229, 0.006, 7.891], [7.69, 7.988, 7.878], [9.232, 5.333, 7.87], [7.694, 2.667, 7.878], [6.161, 0.006, 7.897], [6.144, 5.317, 9.716], [1.549, 2.669, 9.724], [4.611, 2.662, 9.707], [12.302, 5.329, 9.727], [0.007, 0.013, 9.813], [7.692, 7.984, 9.796], [9.234, 5.327, 9.78], [7.696, 2.678, 9.794], [6.157, 0.009, 9.824], [3.085, 3.562, 10.3], [4.606, 6.212, 10.343], [1.552, 0.903, 10.383], [6.135, 3.549, 10.323], [9.251, 3.556, 10.364], [7.677, 6.19, 10.365], [4.609, 0.898, 10.367], [10.782, 6.213, 10.381], [7.7, 0.91, 10.444], [4.717, 5.923, 12.317], [7.336, 5.934, 12.31], [3.104, 3.54, 12.322], [1.644, 1.223, 12.366], [9.571, 3.515, 12.35], [5.819, 3.544, 12.318], [4.556, 1.228, 12.343], [7.756, 1.059, 12.455], [10.924, 5.977, 12.362], [6.078, -0.078, 14.065], [7.739, 7.813, 13.929], [9.097, 5.46, 14.148], [7.622, 3.226, 13.973], [4.874, 7.73, 14.082], [3.474, 5.235, 14.51], [6.107, 4.597, 15.638], [4.32, 0.835, 15.94], [10.582, 5.033, 16.082], [9.028, 0.469, 16.46], [11.213, 7.413, 16.657], [8.388, 2.934, 16.363], [6.744, 7.02, 16.144], [3.962, 3.314, 16.446], [6.27, 3.147, 17.932], [8.835, 7.139, 18.034], [10.733, 3.018, 17.714], [13.106, 7.238, 18.816], [6.175, 0.913, 19.153], [8.446, 4.648, 18.599], [1.692, 0.523, 18.349], [3.764, 4.66, 18.878], [6.115, 4.72, 20.001], [3.494, 0.368, 20.29], [10.554, 4.223, 20.113], [8.582, 0.6, 21.008], [9.591, 6.406, 21.368], [8.027, 3.863, 21.592], [6.391, 6.674, 21.562], [3.874, 2.954, 20.913]]}}], "run_times": ["structure search with the learned potential PET-MAD, 3 runs (212 to 219 atoms): 828 to 1,032 s each on 16 vCPUs (AMD EPYC).", "r²SCAN relaxation in our DFT code, 3 runs (212 to 219 atoms): 208 to 1,107 s each on 16 vCPUs (AMD EPYC, Intel Xeon).", "r²SCAN single point in our DFT code (214 atoms): 1,361 s on 16 vCPUs (AMD EPYC).", "r²SCAN single point in our DFT code, 2 runs (212 to 219 atoms): 193 to 237 s each on 16 vCPUs (AMD EPYC, Intel Xeon)."]}